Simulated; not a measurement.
{"formula": "Hf3ZrO8", "space_group": "I-42m", "property": "point defect", "of": {"defect": "Co on Hf's site", "site": ["Hf", "4d", 0, 0.5, 0.25]}, "method": {"name": "r²SCAN supercell at one k-point, searched from several starting structures in PBEsol, relaxed in VASP, given its energies by single points in our DFT code, corrected for its size, and set against HSE06's band edges, with VASP's changes of energy in a larger supercell of 144 atoms", "program": "VASP 6.6.1 for the supercells' structures, with our DFT code for their energies, our DFT code for the band edges and the permittivity, and pydefect 0.10.1 for the correction", "known_error": "Twenty-nine levels of Ti to Cu, nearly all in tetrahedral semiconductors, were 0.2 eV from measured ones on average, but both in gaps of over 3.5 eV were 0.8 too high; formation energies were 0.5 eV off for Schottky and Frenkel pairs, nearly all in halides, and a like calculation of neutral oxygen vacancies was 0.8 eV off; those tests had no larger supercell. All those tests but the oxygen vacancies' had VASP's energies for the supercells, and not our DFT code's. The cells weren't relaxed again in our DFT code, which would usually change the energies only slightly. A capture's relaxation and emission peak are more sensitive to that."}, "notes": ["Where Co has a partly filled d or f shell, its levels are less sure, since r²SCAN misplaces such a shell.", "The remaining notes are on the crystal's structure and ground state.", "The gap in r²SCAN is typically 20 to 30% too narrow, by our tests."], "caution": "Some of these results are doubtful; see the notes after them.", "values": {"host_band_gap_eV": 6.15, "stable_charges": [3, 2, 0, -1, -2, -3], "further_charges_may_be_stable": true, "transition_levels": [{"charges": "+3/+2", "above_valence_band_eV": 1.27, "below_conduction_band_eV": 4.89}, {"charges": "+2/0", "above_valence_band_eV": 1.49, "below_conduction_band_eV": 4.67}, {"charges": "0/-1", "above_valence_band_eV": 1.61, "below_conduction_band_eV": 4.55}, {"charges": "-1/-2", "above_valence_band_eV": 2.47, "below_conduction_band_eV": 3.69}, {"charges": "-2/-3", "above_valence_band_eV": 5.43, "below_conduction_band_eV": 0.73}], "formation_energy_with_fermi_level_at_valence_band_top_eV": {"+3": -2.03, "+2": -0.76, "+1": 0.82, "0": 2.22, "-1": 3.82, "-2": 6.29, "-3": 11.72}, "formation_energy_with_fermi_level_in_mid_gap_eV": 0.14, "growth_for_these_energies": {"favours_the_defect": "most", "chemical_potentials_from_elements_at_0_K_eV": {"Co": -1.72, "Hf": -9.21}, "in_equilibrium_with": ["the phases into which the crystal would decompose, in its place", "O₂ gas at 1000 K and 1 bar", "solid ZrO₂ from the Materials Project", "solid Co₃O₄ from the Materials Project"]}, "unpaired_electrons": {"+3": 2, "+2": 1, "0": 5, "-1": 4, "-2": 3, "-3": 2}, "capture_of_a_carrier": {"charge_before": -1, "captures": "electron", "zero_phonon_line_eV": 3.69, "relaxation_energy_eV": 1.08, "mean_phonon_energy_meV": 58, "huang_rhys_factor": 18.6, "classical_barrier_to_nonradiative_capture_eV": 1.56, "emission_peak_if_radiative_eV": 2.6, "emission_width_at_300_K_eV": 0.66}}, "structure": {"cell": {"a": 5.067, "c": 10.419}, "sites": [["Hf", "2a", 0, 0, 0], ["Hf", "4d", 0, 0.5, 0.25], ["Zr", "2b", 0, 0, 0.5], ["O", "8i", 0.2487, 0.2487, 0.0985], ["O", "8i", 0.2498, 0.2498, 0.3478]], "relaxed_in": "r²SCAN", "starting_structure": "an ordered model of a disordered alloy, made by putting other elements into a structure from the Materials Project or the Crystallography Open Database and relaxing it with the learned potential PET-OMat"}, "ground_state": {"method": "r²SCAN", "program": "our DFT code", "energy_above_hull_meV_per_atom": 43, "magnetic_order": "none"}, "notes_on_the_results": {"notes": ["Charges from +3 to −3 were calculated, in a supercell of 60 atoms whose images lie 9.6 Å apart. There, at one mean-value k-point, away from Γ, VASP relaxed 89 defect structures with PBEsol, and then, with r²SCAN, the best at each charge that the defect held. A relaxation stops, often at its first step in the second functional, once it is predicted to gain under 4 meV more in the first or 8 meV in the second, and that gain is counted. One that runs out of steps may have up to 50 meV left. The size correction (after Kumagai and Oba) uses a static permittivity of 17 to 129 by axis. Each of two sites of Hf had its own search through the charges. The numbers here are for the site Hf2, on which the defect costs least in r²SCAN, to within 0.05 eV, at a charge of 0.", "Aligned by the mean electrostatic potential, HSE06's valence-band top lies 0.68 eV below r²SCAN's, and its conduction-band bottom 0.45 eV above r²SCAN's, whose gap is 5.02 eV with the supercell's settings. These values leave out spin–orbit coupling, which hardly changes the ground state's gap. Unless it is said below, a deep level stays put while those edges move, so its depth changes by that edge's shift.", "The formation energies and levels are from single points in our DFT code with r²SCAN, at the same k-point, on the structures that VASP relaxed: the perfect cell's and the defect's at charges of +3, +2, +1, 0, −1, −2 and −3. The elements' energies are our DFT code's too, as the chemical potentials are. The structures, the spins, the orbitals that decide which states count, the changes in the larger supercell and the relaxation that follows a capture are VASP's. So are r²SCAN's own gap and band edges above, and the energy by which the perfect crystal traps a carrier, which therefore compares only roughly with the energies here. Any other structure's energy is VASP's, plus the two codes' difference at the nearest of those charges.", "With r²SCAN, VASP also relaxed the states that are stable or nearly so in a larger supercell, of 144 atoms whose images lie 11.9 Å apart, and corrected them likewise. That changed their energies by +0.28 eV at +3, +0.07 eV at +2, −0.04 eV at +1, +0.05 eV at 0, +0.06 eV at −1, +0.04 eV at −2 and +0.02 eV at −3. The results include those changes, while the structures, the relaxation that follows a capture and any other state's energy are the first cell's. Counting from the valence-band top, the first cell alone gave (+3/+2) at 1.48 eV; (+2/0) at 1.50 eV; (0/−1) at 1.61 eV; (−1/−2) at 2.49 eV; (−2/−3) at 5.45 eV. A still larger cell might move (+3/+2) by up to as much again, either way.", "The level (+2/0) takes more than one electron at once, but there the charge +1 lies 0.09 eV higher, so near that a negative U isn't shown.", "At a charge of −1, with four unpaired electrons and 79% of the atoms' spin on one Co, it has 4 O at 1.90 to 1.94 Å, where Hf had 8 O at 2.06 to 2.39 Å (of which 4 O are now 2.62 to 2.69 Å away). At a charge of −2, with three unpaired electrons and 91% of the atoms' spin on one Co, it has 6 O at 2.02 to 2.57 Å, where Hf had 8 O at 2.06 to 2.39 Å (of which 2 O are now 2.62 Å away). At a charge of 0, with five unpaired electrons and 68% of the atoms' spin on one Co, it has 4 O at 1.84 Å, where Hf had 8 O at 2.06 to 2.39 Å (of which 4 O are now 2.68 to 2.71 Å away). At a charge of −3, with two unpaired electrons and 91% of the atoms' spin on one Co, it has 4 O at 2.07 Å, where Hf had 8 O at 2.06 to 2.39 Å (of which 4 O are now 2.72 to 3.20 Å away), and lies 0.8 Å off the site. At a charge of +2, with one unpaired electron and 74% of the atoms' spin on one Co, it has 6 O at 1.77 to 2.01 Å, where Hf had 8 O at 2.06 to 2.39 Å (of which 2 O are now 2.75 to 3.03 Å away), and one O atom has moved 1.2 Å off its site.", "These energies put the crystal 43 meV per atom above its competing phases of other formulas, so it is taken as level with them, which narrows the chemical potentials' range or fixes them.", "At a charge of −1 the defect can capture an electron from the conduction-band bottom, which frees 3.69 eV. The atoms then move, by 2.6 amu^½ Å in mass-weighted distance, and give 1.08 eV to phonons, so the emission peaks at 2.60 eV. Of that relaxation, 0.43 eV is the correction for the cell's size, mostly for the ions' polarisation beyond it. The motion and its forces are only those within the cell. By the forces that set off that motion, the phonons' mean energy is 58 meV, and so the Huang–Rhys factor is 19. That makes the band 0.59 eV wide at half its height in the cold, and 0.66 eV at 300 K. The two states' parabolas cross 1.6 eV up, which is the classical barrier to capture without light. Any error in HSE06's gap passes into these energies. Stiff modes rule the phonons' mean energy, so the Huang–Rhys factor is a lower bound. This isn't the light of a transition within Co's own d or f shells, which wasn't calculated. The electron is taken from its band's edge, though by this method it first traps itself in this crystal, by 0.68 eV, which would lower the zero-phonon line by as much. In our tests in GaN, this method's emission peaks were 0.15 to 0.9 eV too low.", "The levels on the other site are only for information, and are from r²SCAN's energies in the first supercell, counted from HSE06's valence-band top. On Hf1 it costs as much in mid-gap, and has (+3/+2) at 1.31 eV; (+2/0) at 1.34 eV; (0/−1) at 1.63 eV; (−1/−2) at 2.50 eV; (−2/−3) at 5.59 eV.", "O₂ is taken as no richer than at 1000 K and 1 bar, and all else is at 0 K. With the Fermi level less than 0.68 eV above the valence-band top, or less than 3.01 eV below the conduction-band bottom, its energy is below zero, so it would form until it had pushed the Fermi level back.", "By this method, the last electron at a charge of −3 is bound hardly more deeply, if at all, than one that traps itself in the perfect crystal, which gains 0.68 eV with its self-interaction avoided. So it may belong or pass to the host, and that charge may not be stable. Its structure at a charge of +3 isn't described here, and may differ by bonds that are broken or made. No charge more positive than +3 was calculated, though it may reach one, so a level may be missing, and the formation energy too high. Only the nearest neighbours are listed, so longer bonds may be left out. An element's sites are numbered in the order in which the structure lists them. HSE06 often makes so wide a gap too narrow, by a few tenths of an eV or, in the widest, by over 2 eV, so levels may lie further from one edge or both than is given, and one just inside the true gap may be missed. The edges' error also passes into the formation energies of charged states, and of those with a shallow or localised carrier."]}, "run_times": {"this_property": ["Our DFT code, HSE06 single point with band energies (12 atoms, 75 k-points, bands at 6 k-points): 74 s on 16 vCPUs (AMD EPYC).", "Our DFT code, r²SCAN single point with band energies (12 atoms, 147 k-points, bands at 4 k-points): 9 s on 4 vCPUs (AMD EPYC).", "Our DFT code, r²SCAN DFPT Γ-point phonons, permittivity and Born charges with their ground state (12 atoms, 75 k-points, further k-points of its own for the field's response): 20 s on 16 vCPUs (AMD EPYC).", "pydefect, finite-size charge corrections, 107 runs: 2 to 4 s each on 4 vCPUs, summing to 4.1 min.", "Our DFT code, r²SCAN single point, 8 runs (60 atoms, 1 k-point): from 26 s to 66 s (spin-polarised, charged cell) on 4 vCPUs (Intel Xeon), summing to 6.5 min.", "Its runs, timed or not, include those on the perfect crystal, and any on an element, but not those behind its hull of competing phases."]}}